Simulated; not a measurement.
{"formula": "NH4PbI3", "space_group": "Pnma", "property": "band gap", "method": {"name": "HSE06, without phonons or spin–orbit coupling, but for the values that name the coupling", "program": "dft", "known_error": "In our tests on 56 compounds of Tl, Pb or Bi, HSE06 without spin–orbit coupling missed the measured gap by 0.5 eV on average, and was usually too wide."}, "notes": ["HSE06's band edges were sought on its k-mesh, at points where the ground state's bands lie at or near their edges, and where its own levels pointed to a narrower gap. So a place that symmetry doesn't fix is usually taken from those bands, and is only rough.", "The change that spin–orbit coupling makes to the gap is from HSE06 made self-consistent with it.", "HSE06's band edges weren't searched for again with the coupling, so its gap with that may really be narrower.", "If this is a halide perovskite, its gap with the coupling is far too narrow: in our tests by 0.5 eV with germanium, and in static cubic cells by 1.1 to 2.1 with tin and 1.5 with lead.", "Coordinates of k are in the reciprocal axes of the conventional cell."], "caution": "The crystal's structure or ground state is in some doubt; see the notes after the results.", "values": {"band_gap_eV": 3.13, "gap_type": "indirect", "valence_top_at": "near k = (0, 0.17, 0)", "conduction_bottom_at": "zone-boundary point k = (0.5, 0, 0)", "least_direct_gap_eV": 3.18, "least_direct_gap_at": "near k = (0.42, 0, 0)", "band_gap_with_spin_orbit_eV": 2.44, "gap_type_with_spin_orbit": "indirect, but nearly direct", "least_direct_gap_with_spin_orbit_eV": 2.46}, "structure": {"cell": {"a": 10.471, "b": 4.721, "c": 16.996}, "sites": [["N", "4c", 0.0602, 0.25, 0.1762], ["H", "4c", 0.0332, 0.25, 0.1181], ["H", "4c", -0.0197, 0.25, 0.2111], ["H", "8d", 0.1146, 0.0742, 0.1891], ["Pb", "4c", 0.3344, 0.25, 0.9395], ["I", "4c", 0.2154, 0.25, 0.7715], ["I", "4c", 0.3453, 0.25, 0.507], ["I", "4c", 0.472, 0.25, 0.1139]], "relaxed_in": "r²SCAN+rVV10", "starting_structure": "a measured one from the Crystallography Open Database"}, "ground_state": {"method": "r²SCAN+rVV10", "program": "dft", "energy_above_hull_meV_per_atom": 2, "band_gap_eV": 2.76, "band_gap_with_spin_orbit_eV": 2.09, "magnetic_order": "none"}, "notes_on_the_results": {"notes": ["The remaining notes are on the crystal's structure and ground state.", "Learned potentials relaxed some other structures of this formula and put them higher, and DFT didn't calculate them, so one may still be lower.", "The ground state's band edges weren't searched for again with spin–orbit coupling, so its gap with that may be too wide."]}, "run_times": {"this_property": ["HSE06 single point with band energies, 2 runs (36 atoms): 30 s (6 k-points, bands at 3 k-points) and 44 s (10 k-points, bands at 9 k-points) on 32 vCPUs (AMD EPYC).", "HSE06+SOC single point with band energies (36 atoms, 6 k-points, bands at 3 k-points): 2.3 min on 32 vCPUs (AMD EPYC).", "Together these used 1.9 vCPU-hours."]}}